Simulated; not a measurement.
{"series": "The ions of NiF₂₋ₙ(acac)ₙ, in the gas", "what_changes": "the number of F ligands that acac replaces, n", "about": "These values are gathered from the members' own records, and the series may have further members that aren't given here. A pair of members is compared in the methods that have both. The methods disagree on it if two put it in opposite orders, each by more than any stated margin, and it's otherwise too close to tell if one is within that margin. Signs are counted likewise. A percentage is null where the mean size is within the margin. Agreement between methods doesn't show that they're right.", "quantities": [{"quantity": "the vertical ionisation energy, in eV", "methods_and_checks": ["Single points in PySCF, in a triple-zeta basis with diffuse functions (quadruple zeta for CCSD(T)), on ωB97X-D3(BJ) structures, with a shared spin–orbit shift and, unless the value is vertical, zero-point energy. A member may never have been made. The check that follows covers only the members that are marked as within it. On 24 measured vertical ionisation energies of transition metals' compounds (d⁰ and d¹⁰ halides and oxides, metallocenes and two carbonyls), ωB97M-V is off by a mean of 0.22 eV (2.3%), which passes the limit of 5% that was set beforehand, as do its trends."], "members": [{"member": "NiF2", "ωB97M-V": 12.5, "PBE0-D3(BJ)": 12.18, "r²SCAN-D4": 11.78, "B2GP-PLYP-D3(BJ)": 12.56, "CCSD(T)": 12.51}, {"member": "NiF(acac)", "note": "In ωB97M-V, NiF(acac)⁺ at the neutral's structure is a mixture of spins (⟨S²⟩ is 1.74, against 0.75 for a pure doublet), and no energy is corrected for that. In r²SCAN-D4, NiF(acac)⁺ at the neutral's structure slid away from the electronic state that it started in.", "ωB97M-V": 9.23, "PBE0-D3(BJ)": 9.18, "r²SCAN-D4": 8.87, "B2GP-PLYP-D3(BJ)": 9.31}, {"member": "Ni(acac)2", "note": "The methods disagree on the spin of Ni(acac)2: the triplet is lower in B2GP-PLYP-D3(BJ), by up to 0.16 eV. The relaxed Ni(acac)2 is taken as the singlet in every method. ωB97M-V lies 0.31 eV outside the other functionals' range for this value, so the main value is unsure. In smaller compounds of transition metals where it did so, CCSD(T) usually lay towards the others. Its own record has more doubts.", "ωB97M-V": 8.03, "PBE0-D3(BJ)": 7.62, "r²SCAN-D4": 7.04, "B2GP-PLYP-D3(BJ)": 7.72}], "agreement": {"margin": 0.05, "all methods": {"on_each_member's_sign": {"agree": 3, "disagree": 0}, "on_each_pair's_order": {"agree": 3, "disagree": 0}}, "PBE0-D3(BJ) against ωB97M-V": {"on_each_member's_sign": {"agree": 3, "disagree": 0}, "on_each_pair's_order": {"agree": 3, "disagree": 0}, "mean_difference": -0.26, "mean_absolute_difference_as_percent_of_the_mean_size": 2.6, "mean_absolute_difference_in_changes_between_members_as_percent_of_their_mean_size": 8.1}, "r²SCAN-D4 against ωB97M-V": {"on_each_member's_sign": {"agree": 3, "disagree": 0}, "on_each_pair's_order": {"agree": 3, "disagree": 0}, "mean_difference": -0.69, "mean_absolute_difference_as_percent_of_the_mean_size": 7.0, "mean_absolute_difference_in_changes_between_members_as_percent_of_their_mean_size": 14.1}, "B2GP-PLYP-D3(BJ) against ωB97M-V": {"on_each_member's_sign": {"agree": 3, "disagree": 0}, "on_each_pair's_order": {"agree": 3, "disagree": 0}, "mean_difference": -0.0567, "mean_absolute_difference_as_percent_of_the_mean_size": 1.5, "mean_absolute_difference_in_changes_between_members_as_percent_of_their_mean_size": 8.7}}}, {"quantity": "the adiabatic ionisation energy, in eV", "methods_and_checks": ["Single points in PySCF, in a triple-zeta basis with diffuse functions (quadruple zeta for CCSD(T)), on ωB97X-D3(BJ) structures, with a shared spin–orbit shift and, unless the value is vertical, zero-point energy. A member may never have been made. Each ion has the lowest form that any start reached. Other isomers weren't searched for, and may lie lower. The check that follows covers only the members that are marked as within it. On 23 measured adiabatic ionisation energies of transition metals' compounds (small oxides, carbonyls, Cp compounds and three monofluorides), ωB97M-V is off by a mean of 0.22 eV (2.9%), which passes the limit of 5% that was set beforehand, as do its trends."], "members": [{"member": "NiF2", "ωB97M-V": 12.28, "PBE0-D3(BJ)": 11.97, "r²SCAN-D4": 11.67, "B2GP-PLYP-D3(BJ)": 12.34, "CCSD(T)": 12.28}, {"member": "NiF(acac)", "note": "The quartet of NiF(acac)⁺ lies too close to its doublet to be sure of its spin. In ωB97M-V, NiF(acac)⁺ is a mixture of spins (⟨S²⟩ is 1.75, against 0.75 for a pure doublet), and no energy is corrected for that.", "ωB97M-V": 8.79, "PBE0-D3(BJ)": 8.78, "r²SCAN-D4": 8.73, "B2GP-PLYP-D3(BJ)": 8.87}, {"member": "Ni(acac)2", "note": "The methods disagree on the spin of Ni(acac)2: the triplet is lower in B2GP-PLYP-D3(BJ), by up to 0.16 eV. The relaxed Ni(acac)2 is taken as the singlet in every method. The methods disagree on the spin of Ni(acac)2⁺: the quartet is lower in B2GP-PLYP-D3(BJ), by up to 0.14 eV. The relaxed Ni(acac)2⁺ is taken as the doublet in every method. Its own record has more doubts.", "ωB97M-V": 7.85, "PBE0-D3(BJ)": 7.66, "r²SCAN-D4": 7.21, "B2GP-PLYP-D3(BJ)": 7.92}], "agreement": {"margin": 0.05, "all methods": {"on_each_member's_sign": {"agree": 3, "disagree": 0}, "on_each_pair's_order": {"agree": 3, "disagree": 0}}, "PBE0-D3(BJ) against ωB97M-V": {"on_each_member's_sign": {"agree": 3, "disagree": 0}, "on_each_pair's_order": {"agree": 3, "disagree": 0}, "mean_difference": -0.17, "mean_absolute_difference_as_percent_of_the_mean_size": 1.8, "mean_absolute_difference_in_changes_between_members_as_percent_of_their_mean_size": 6.8}, "r²SCAN-D4 against ωB97M-V": {"on_each_member's_sign": {"agree": 3, "disagree": 0}, "on_each_pair's_order": {"agree": 3, "disagree": 0}, "mean_difference": -0.437, "mean_absolute_difference_as_percent_of_the_mean_size": 4.5, "mean_absolute_difference_in_changes_between_members_as_percent_of_their_mean_size": 13.1}, "B2GP-PLYP-D3(BJ) against ωB97M-V": {"on_each_member's_sign": {"agree": 3, "disagree": 0}, "on_each_pair's_order": {"agree": 3, "disagree": 0}, "mean_difference": 0.07, "mean_absolute_difference_as_percent_of_the_mean_size": 0.7, "mean_absolute_difference_in_changes_between_members_as_percent_of_their_mean_size": 0.5}}}, {"quantity": "the adiabatic electron affinity, in eV", "methods_and_checks": ["Single points in PySCF, in a triple-zeta basis with diffuse functions (quadruple zeta for CCSD(T)), on ωB97X-D3(BJ) structures, with a shared spin–orbit shift and, unless the value is vertical, zero-point energy. A member may never have been made. Each ion has the lowest form that any start reached. Other isomers weren't searched for, and may lie lower. The check that follows covers only the members that are marked as within it. On 36 measured adiabatic electron affinities of transition metals' compounds (mostly oxides and carbonyls, with only two halides), ωB97M-V is off by a mean of 0.20 eV (9.8%), which passes the limit of 12% that was set beforehand, as do its trends."], "members": [{"member": "NiF2", "note": "In the reference determinant of B2GP-PLYP-D3(BJ), NiF2⁻ is a mixture of spins (⟨S²⟩ is 1.19, against 0.75 for a pure doublet), which makes B2GP-PLYP-D3(BJ) less sure.", "ωB97M-V": 2.22, "PBE0-D3(BJ)": 2.14, "r²SCAN-D4": 2.08, "B2GP-PLYP-D3(BJ)": 2.16, "CCSD(T)": 2.22}, {"member": "NiF(acac)", "ωB97M-V": 1.39, "PBE0-D3(BJ)": 1.3, "r²SCAN-D4": 1.37, "B2GP-PLYP-D3(BJ)": 1.79}, {"member": "Ni(acac)2", "note": "The methods disagree on the spin of Ni(acac)2: the triplet is lower in B2GP-PLYP-D3(BJ), by up to 0.16 eV. The relaxed Ni(acac)2 is taken as the singlet in every method. The double hybrid lies 0.64 eV outside the other functionals' range for this value. Either side may be wrong, as where one determinant describes a species badly. Its own record has more doubts.", "ωB97M-V": 0.95, "PBE0-D3(BJ)": 0.91, "r²SCAN-D4": 0.81, "B2GP-PLYP-D3(BJ)": 1.59}], "agreement": {"margin": 0.05, "all methods": {"on_each_member's_sign": {"agree": 3, "disagree": 0}, "on_each_pair's_order": {"agree": 3, "disagree": 0}}, "PBE0-D3(BJ) against ωB97M-V": {"on_each_member's_sign": {"agree": 3, "disagree": 0}, "on_each_pair's_order": {"agree": 3, "disagree": 0}, "mean_difference": -0.07, "mean_absolute_difference_as_percent_of_the_mean_size": 4.6, "mean_absolute_difference_in_changes_between_members_as_percent_of_their_mean_size": 3.9}, "r²SCAN-D4 against ωB97M-V": {"on_each_member's_sign": {"agree": 3, "disagree": 0}, "on_each_pair's_order": {"agree": 3, "disagree": 0}, "mean_difference": -0.1, "mean_absolute_difference_as_percent_of_the_mean_size": 6.6, "mean_absolute_difference_in_changes_between_members_as_percent_of_their_mean_size": 9.4}, "B2GP-PLYP-D3(BJ) against ωB97M-V": {"on_each_member's_sign": {"agree": 3, "disagree": 0}, "on_each_pair's_order": {"agree": 3, "disagree": 0}, "mean_difference": 0.327, "mean_absolute_difference_as_percent_of_the_mean_size": 24.1, "mean_absolute_difference_in_changes_between_members_as_percent_of_their_mean_size": 55.1}}}, {"quantity": "the peak of the total cross section for ionisation by electrons, in Å²", "methods_and_checks": ["The binary-encounter-Bethe (BEB) model, on PySCF's Hartree–Fock orbitals with its threshold moved to DFT's ionisation energy, or on G₀W₀'s levels from ωB97X-D3(BJ). Both have core potentials beyond Ne. On 1 measured peak cross section of a transition metal's compound, BEB on Hartree–Fock's levels is off by 0.30 Å² (2.0%), but that is too few to judge."], "members": [{"member": "NiF2", "BEB on Hartree–Fock's levels": 4.67, "BEB on G₀W₀'s levels": 5.67}, {"member": "NiF(acac)", "BEB on Hartree–Fock's levels": 16.0, "BEB on G₀W₀'s levels": 19.0}, {"member": "Ni(acac)2", "note": "The methods disagree on the spin of Ni(acac)2: the triplet is lower in B2GP-PLYP-D3(BJ), by up to 0.16 eV. The relaxed Ni(acac)2 is taken as the singlet in every method. In ωB97M-V, Ni(acac)2 is a mixture of spins (⟨S²⟩ is 0.26, against 0.00 for a pure singlet), and no energy is corrected for that.", "BEB on Hartree–Fock's levels": 29.1, "BEB on G₀W₀'s levels": 35.5}], "agreement": {"BEB on G₀W₀'s levels against BEB on Hartree–Fock's levels": {"on_each_member's_sign": {"agree": 3, "disagree": 0}, "on_each_pair's_order": {"agree": 3, "disagree": 0}, "mean_difference": 3.47, "mean_absolute_difference_as_percent_of_the_mean_size": 20.9, "mean_absolute_difference_in_changes_between_members_as_percent_of_their_mean_size": 22.1}}}, {"quantity": "the mean static electronic polarisability, in Å³", "methods_and_checks": ["ωB97M-V without its VV10 term, in PySCF, with all electrons in x2c-TZVPPall and diffuse functions. The polarisability is the electronic part alone, from the dipole in small static fields. The check that follows covers only the members that are marked as within it. On 16 measured polarisabilities (of hydrides, halides, three metallocenes and OsO4), ωB97M-V is off by a mean of 0.31 Å³ (3.6%), which passes the limit of 6% that was set beforehand, as do its trends."], "members": [{"member": "NiF2", "ωB97M-V": 3.47}, {"member": "NiF(acac)", "ωB97M-V": 14.0}, {"member": "Ni(acac)2", "note": "The methods disagree on the spin of Ni(acac)2: the triplet is lower in B2GP-PLYP-D3(BJ), by up to 0.16 eV. The relaxed Ni(acac)2 is taken as the singlet in every method. In ωB97M-V, Ni(acac)2 is a mixture of spins (⟨S²⟩ is 0.26, against 0.00 for a pure singlet), and no energy is corrected for that.", "ωB97M-V": 25.4}]}]}